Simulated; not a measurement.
{"formula": "InIrSe3", "space_group": "R-3", "property": "surface energy and band edges", "of": {"face": "(0 0 0 1)", "terminations": ["3 Se, with Ir at 1.20 Å beneath it as cut", "In, with 3 Se at 1.92 Å beneath it as cut"]}, "method": {"name": "r²SCAN+rVV10 on a slab, with HSE06 for the band edges that are marked so", "program": "dft", "known_error": "In our tests on ten faces, ionisation energies were on average 0.4 eV off in HSE06 and 0.8 in r²SCAN, and up to 1.1 and 1.7 too low (MgO), and seven faces' affinities 0.3 and 0.4 eV off on average, and up to 0.9 and 1.2; the surface energy is untested."}, "notes": ["The band edges given are the crystal's own.", "The surface stress is rough: in our test on one face of a metal, it went from 0.8 to 1.9 N/m with the mesh and the thickness.", "The cut breaks 8.0 In–Se (2.79 Å) bonds per nm², for the two new faces together.", "The slab's two sides differ, so its energy and stress are their means, and any pair of numbers is in the order of the terminations.", "The slab is bare and stoichiometric. A learned potential (PET-OMat) chose its cut and starting positions, from which r²SCAN+rVV10 relaxed it, with its middle held. A reconstruction may have been missed.", "The values leave out spin–orbit coupling."], "caution": "Some of these results are doubtful; see the notes after them.", "structure": {"cell": {"a": 6.573, "c": 19.561}, "sites": [["In", "3a", 0, 0, 0], ["In", "3b", 0, 0, 0.5], ["Ir", "6c", 0, 0, 0.1743], ["Se", "18f", 0.0161, 0.3159, 0.9021]], "relaxed_in": "r²SCAN+rVV10", "starting_structure": "a calculated one from the Alexandria database", "slab": {"atoms": 30, "thickness_A": 19.6, "surface_cell": {"a": 6.57, "b": 6.57, "gamma": 120.0}}}, "values": {"mean_surface_energy_J_per_m2": 0.5, "ionisation_energy_eV": [5.98, 4.61], "electron_affinity_eV": [5.65, 4.28], "ionisation_energy_hse06_eV": [6.35, 4.83], "electron_affinity_hse06_eV": [5.58, 4.06], "work_function_eV": [5.92, 4.55], "mean_tensile_surface_stress_averaged_over_directions_N_per_m": 0.5, "outer_atoms_move_out_from_slab_middle_A": [{"Se": -0.05}, {"In": 0.12}]}, "ground_state": {"method": "r²SCAN+rVV10", "program": "dft", "energy_above_hull_meV_per_atom": 63, "magnetic_order": "none"}, "notes_on_the_results": {"notes": ["The slab has no gap, because its faces have states of their own or charge passes between them. Moments or a larger reconstruction could open a gap and lower the energy.", "The band edges in HSE06 rest on its gap for the crystal, of 0.77 eV. In our tests on eight semiconductors of Ru or Ir, HSE06's gaps were 0.3 eV wider than measured on average, and r²SCAN's were the nearer in six.", "HSE06 was run on a mesh that is coarse for a slab with no gap, so its band edges are less sure.", "Another cut of this face gives 0.48 J/m².", "The remaining notes are on the crystal's structure and ground state.", "In r²SCAN+rVV10, a gap as narrow as this crystal's is often half the real one, or less."]}, "run_times": {"this_property": ["The learned potential PET-OMat, first guess at the structure, which DFT may not use (10 atoms): 11 s on 4 vCPUs (AMD EPYC).", "The learned potential PET-OMat, screening and relaxations of candidate slabs, 3 runs (at most 128 atoms): from 97 s (1 face) to 7.5 min (13 faces) on 16 vCPUs (AMD EPYC), summing to 11 min.", "r²SCAN+rVV10 single point, 15 runs: from 19 s (40 atoms, 8 k-points, cell with vacuum) to 3.7 min (120 atoms, 9 k-points, cell with vacuum) on 16 vCPUs, summing to 20 min.", "r²SCAN+rVV10 single point, 3 runs: from 36 s (10 atoms, 150 k-points) to 57 s (10 atoms, 135 k-points) on 4 vCPUs (Intel Xeon), summing to 2.4 min.", "r²SCAN+rVV10 relaxation in a fixed cell, 10 runs (cell with vacuum): from 23 s (20 atoms, 36 k-points, 2 steps) to 11 min (120 atoms, 4 k-points, 13 steps) on 16 vCPUs, summing to 23 min.", "HSE06 single point with band energies (10 atoms, 4×4×4 k-mesh, bands at 1 k-point): 26 s on 16 vCPUs (AMD EPYC).", "HSE06 single point (10 atoms, 4×4×4 k-mesh): 55 s on 16 vCPUs (AMD EPYC).", "r²SCAN+rVV10 single point with band energies, 2 runs (10 atoms, bands at 1 k-point): 13 s (98 k-points) and 16 s (4×4×4 k-mesh) on 4 vCPUs (Intel Xeon).", "r²SCAN+rVV10 single point with band energies, 3 runs (cell with vacuum): from 4.3 min (60 atoms, 45 k-points, bands at 17 k-points) to 6.7 min (80 atoms, 9 k-points, bands at 14 k-points) on 16 vCPUs, summing to 15 min.", "HSE06 single point, 3 runs (cell with vacuum): from 67 s (20 atoms, 16 k-points) to 5.1 min (40 atoms, 8 k-points) on 16 vCPUs (AMD EPYC), summing to 8.7 min.", "Together these used 21 vCPU-hours.", "These runs were for 4 cuts of its faces together."]}}